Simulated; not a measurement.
{"formula": "Sr6N3I2Cl", "space_group": "P-3m1", "property": "band gap", "method": {"name": "HSE06, without phonons or spin–orbit coupling, but for the values that name the coupling", "program": "dft", "known_error": "In our tests on 150 semiconductors to which it gave 1 to 4 eV, HSE06 missed the measured gap by 0.3 eV on average, and was up to about 1 eV too narrow in ionic ones."}, "notes": ["The change that spin–orbit coupling makes to the gap is from HSE06 made self-consistent with it."], "values": {"band_gap_eV": 2.86, "gap_type": "direct", "valence_top_at": "M", "conduction_bottom_at": "M", "least_direct_gap_eV": 2.86, "band_gap_with_spin_orbit_eV": 2.85, "least_direct_gap_with_spin_orbit_eV": 2.85}, "structure": {"cell": {"a": 3.956, "c": 22.364}, "sites": [["Sr", "2c", 0, 0, 0.287], ["Sr", "2d", "1/3", "2/3", 0.059], ["Sr", "2d", "1/3", "2/3", 0.595], ["N", "1a", 0, 0, 0], ["N", "2d", "1/3", "2/3", 0.3461], ["I", "2d", "1/3", "2/3", 0.8271], ["Cl", "1b", 0, 0, 0.5]], "relaxed_in": "r²SCAN+rVV10", "starting_structure": "a calculated one, made by putting other elements into a structure from the Materials Project or the Crystallography Open Database and relaxing it with the learned potential PET-OMat"}, "ground_state": {"method": "r²SCAN+rVV10", "program": "dft", "energy_above_hull_meV_per_atom": 4, "band_gap_eV": 2.18, "band_gap_with_spin_orbit_eV": 2.17, "magnetic_order": "none"}, "run_times": {"this_property": ["HSE06 single point with band energies, 2 runs (12 atoms): 10 s (25 k-points, bands at 1 k-point) and 13 s (36 k-points, bands at 3 k-points) on 16 vCPUs.", "HSE06+SOC single point with band energies (12 atoms, 25 k-points, bands at 1 k-point): 66 s on 16 vCPUs (AMD EPYC).", "Together these used 24 vCPU-minutes."]}}